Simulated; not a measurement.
{"formula": "BaAg2F6", "space_group": "C2/c", "property": "electric field gradients and quadrupole couplings", "method": {"name": "r²SCAN", "program": "dft", "known_error": "In our tests on 74 crystals, none a known magnet or with a U, 83 quadrupole couplings lay typically 10% from the measured ones, but small ones can be far off, and in four salts with nearly degenerate d orbitals Fe's Mössbauer splittings were mostly 1.6 to 3 times too large."}, "notes": ["The gradients are for atoms at rest. Vzz is the tensor's principal value of largest size. A coupling is the size of eQVzz/h, for the isotope's tabulated quadrupole moment Q (Stone, IAEA, INDC(NDS)-0833, 2021). A site's number counts its element's sites in the structure's order.", "The gradients are those of the magnetic state, whose order, uneven filling of the orbitals or slight distortion can give a site a gradient or an asymmetry that the structure's symmetry forbids. Where it makes a site's atoms differ, the largest is given. An NQR line leaves out the hyperfine field of that order, which would split it.", "The remaining notes are on the crystal's structure and ground state.", "r²SCAN can choose the wrong magnetic order, or give one to a crystal that really has none."], "caution": "Some of these results are doubtful; see the notes after them.", "values": {"sites": {"Ag": {"Vzz_1e21_V_per_m2": -9.27, "asymmetry": 0.05}, "Ba": {"Vzz_1e21_V_per_m2": 7.08, "asymmetry": 0.32, "Vzz_axis": "along b", "isotope": "137Ba", "quadrupole_coupling_size_MHz": 40.4, "highest_NQR_line_MHz": 20.6}, "F1": {"Vzz_1e21_V_per_m2": 11.1, "asymmetry": 0.21}, "F2": {"Vzz_1e21_V_per_m2": 10.3, "asymmetry": 0.91}, "F3": {"Vzz_1e21_V_per_m2": 12.1, "asymmetry": 0.13}}}, "structure": {"cell": {"a": 13.022, "b": 8.382, "c": 6.137, "beta": 98.61}, "sites": [["Ag", "8f", 0.2295, 0.1507, 0.2666], ["Ba", "4e", 0, 0.7999, 0.25], ["F", "8f", 0.0983, 0.0521, 0.0907], ["F", "8f", 0.148, 0.2557, 0.5079], ["F", "8f", 0.1689, 0.3824, 0.9582]], "relaxed_in": "r²SCAN", "starting_structure": "a calculated one from the Alexandria database"}, "ground_state": {"method": "r²SCAN", "program": "dft", "energy_above_hull_meV_per_atom": 83, "magnetic_order": "antiferromagnetic"}, "notes_on_the_results": {"notes": ["Where the asymmetry is near 1, Vzz's sign and axis say little.", "The remaining notes are on the crystal's structure and ground state.", "Without a U, the gap in r²SCAN of a compound with moments on an open d shell can be several times too narrow."]}, "run_times": {"this_property": ["r²SCAN single point with electric field gradients (18 atoms, 120 k-points, spin-polarised): 52 s on 16 vCPUs (AMD EPYC)."]}}